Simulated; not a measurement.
{"formula": "BaTi2F10", "space_group": "C2/c", "property": "point defect", "of": {"defect": "Fe on Ti's site"}, "method": {"name": "r²SCAN supercell at one k-point, searched from several starting structures in PBEsol, corrected for its size, and set against HSE06's band edges", "program": "VASP 6.6.1, with our DFT code for the band edges and the permittivity, and pydefect 0.10.1 for the correction", "known_error": "Twenty-nine levels of Ti to Cu, nearly all in tetrahedral semiconductors, were 0.2 eV from measured ones on average, but both in gaps of over 3.5 eV were 0.8 too high; formation energies were 0.5 eV off for Schottky and Frenkel pairs, nearly all in halides, and a like calculation of neutral oxygen vacancies was 0.8 eV off."}, "notes": ["Charges from +2 to −4 were calculated, in a supercell of 78 atoms whose images lie 10.9 Å apart. There, at one mean-value k-point, away from Γ, VASP relaxed 36 defect structures with PBEsol, and then, with r²SCAN, the best at each charge that the defect held. A relaxation stops, often at its first step in the second functional, once it is predicted to gain under 4 meV more in the first or 8 meV in the second, and that gain is counted. One that runs out of steps may have up to 50 meV left. The size correction (after Kumagai and Oba) uses a static permittivity of 9.0 to 12.4 by axis.", "Only the nearest neighbours are listed, so longer bonds may be left out.", "The remaining notes are on the crystal's structure and ground state.", "The gap of a halide in r²SCAN is typically 25 to 35% too narrow, by our tests."], "caution": "Some of these results are doubtful; see the notes after them.", "values": {"stable_charges": null, "transition_levels": null, "formation_energy_with_fermi_level_at_valence_band_top_eV": null, "formation_energy_with_fermi_level_in_mid_gap_eV": null}, "structure": {"cell": {"a": 6.016, "b": 14.763, "c": 8.387, "beta": 107.08}, "sites": [["Ba", "4e", 0, 0.0763, 0.25], ["Ti", "8f", 0.1936, 0.343, 0.1061], ["F", "4e", 0, 0.294, 0.25], ["F", "4e", 0, 0.8026, 0.25], ["F", "8f", 0.0814, 0.3607, 0.552], ["F", "8f", 0.1621, 0.208, 0.0757], ["F", "8f", 0.1835, 0.059, 0.9854], ["F", "8f", 0.2258, 0.4294, 0.2674]], "relaxed_in": "r²SCAN", "starting_structure": "a guess, made by putting other elements into another crystal's structure, and relaxing or resizing it with learned potentials"}, "ground_state": {"method": "r²SCAN", "program": "our DFT code", "energy_above_hull_meV_per_atom": 32, "magnetic_order": "none"}, "notes_on_the_results": {"notes": ["The band edges are HSE06's, by our DFT code, 6.2 eV apart. Aligned by the mean electrostatic potential, HSE06's valence-band top lies 1.04 eV below r²SCAN's, and its conduction-band bottom 0.63 eV above r²SCAN's, whose gap is 4.53 eV with the supercell's settings. Unless it is said below, a deep level stays put while those edges move, so its depth changes by that edge's shift.", "The defect's levels aren't settled, since at a charge of +2, 0, −2, −3 and −4 a run didn't finish or didn't settle.", "The study goes on without counting those runs of the defect, so none of the numbers below is settled. That leaves no calculated state at a charge of −2, −3 and −4, though one there may be stable. It may lie far lower, so any formation energy below may be far too high, and any charge beyond those that were calculated is a guess. As the Fermi level rises through the gap, the defect's charge goes from +2 to +1, then 0, then −1. (+2/+1) lies 0.91 eV above the valence-band top and 5.29 eV below the conduction-band bottom. (+1/0) lies 2.24 eV above the valence-band top and 3.96 eV below the conduction-band bottom. (0/−1) lies 2.51 eV above the valence-band top and 3.69 eV below the conduction-band bottom.", "At a charge of −1, with five unpaired electrons and 87% of the atoms' spin on one Fe, it has 7 F at 1.85 to 2.23 Å, where Ti had 7 F at 1.81 to 2.10 Å. At a charge of 0, with four unpaired electrons and 86% of the atoms' spin on one Fe, it has 7 F at 1.74 to 2.23 Å, where Ti had 7 F at 1.81 to 2.10 Å. At a charge of +1, with three unpaired electrons and 84% of the atoms' spin on one Fe, it has 6 F at 1.71 to 1.80 Å, where Ti had 7 F at 1.81 to 2.10 Å (of which 1 F is now 3.19 Å away), and lies 0.5 Å off the site, and 3 F atoms have moved 1.2 to 1.4 Å off their sites. At a charge of +2, with two unpaired electrons and 64% of the atoms' spin on one Fe, it has 6 F at 1.72 to 1.80 Å, where Ti had 7 F at 1.81 to 2.10 Å (of which 1 F is now 3.13 Å away), and lies 0.4 Å off the site, and one F atom has moved 1.8 Å off its site.", "Formation energy, not settled: 0.88 eV with the Fermi level in mid-gap (−1.68 eV at the valence-band top and −2.22 eV at the conduction-band bottom), under the conditions of growth that favour the defect most, with chemical potentials, counted from the elements at 0 K, of −7.21 eV for Fe and −13.75 eV for Ti, in equilibrium with F₂ gas at 1000 K and 1 bar, solid TiF₄ from the Materials Project and solid FeF₃ from the Materials Project. Where the energy is below zero, the defect would form until it had moved the Fermi level. These energies put the crystal 32 meV per atom above its competing phases of other formulas, so it is taken as level with them, which narrows the chemical potentials' range or fixes them.", "At a charge of 0 the defect can capture an electron from the conduction-band bottom, which frees 3.69 eV. Its luminescence isn't settled, since its levels aren't, so these numbers are only for information. The atoms then move, by 3.2 amu^½ Å in mass-weighted distance, and give 1.64 eV to phonons, so the emission peaks at 2.06 eV. Of that relaxation, 0.55 eV is the correction for the cell's size, mostly for the ions' polarisation beyond it. The motion and its forces are only those within the cell. By the forces that set off that motion, the phonons' mean energy is 66 meV, and so the Huang–Rhys factor is 25. That makes the band 0.78 eV wide at half its height in the cold, and 0.84 eV at 300 K. The two states' parabolas cross 0.65 eV up, which is the classical barrier to capture without light. Any error in HSE06's gap passes into these energies.", "At a charge of +2, 0, −2, −3 and −4 at least one starting structure didn't settle, or rearranged the whole cell, and is left out. Where Fe has a partly filled d or f shell, its levels are less sure, since r²SCAN misplaces such a shell. The spin isn't settled, since with four unpaired electrons the charge of +2 lies only about 0.01 eV higher than with two."]}, "run_times": {"this_property": ["Our DFT code, r²SCAN single point (26 atoms, 40 k-points): 16 s on 4 vCPUs (Intel Xeon).", "Our DFT code, HSE06 single point with band energies (26 atoms, 20 k-points, bands at 2 k-points): 2.2 min on 16 vCPUs (Intel Xeon).", "Our DFT code, r²SCAN single point with band energies (26 atoms, 60 k-points, bands at 4 k-points): 6 s on 16 vCPUs (AMD EPYC).", "Our DFT code, r²SCAN DFPT Γ-point phonons, permittivity and Born charges with their ground state (26 atoms, 40 k-points, further k-points of its own for the field's response): 66 s on 16 vCPUs (AMD EPYC).", "pydefect, finite-size charge corrections, 29 runs: 2 to 4 s each on 4 vCPUs, summing to 70 s.", "Its runs, timed or not, include those on the perfect crystal, and any on an element, but not those behind its hull of competing phases."]}}